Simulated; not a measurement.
{"reaction": "[Ru(OH)₄(H₂O)₂] + C₂H₄O₂ ⇌ [Ru(C₂H₃O₂)(OH)₃(H₂O)₂] + H₂O", "what": "Exchange of hydroxide, oxide or water for C₂H₄O₂, to give Ru(IV) with 1 × acetate, at a net charge of 0", "ligand": {"name": "acetate", "as_a_neutral_molecule": "C₂H₄O₂", "SMILES_without_its_movable_protons,_and_with_its_donors_numbered": "[O-:1]C(C)=[O:2]"}, "about": "An equilibrium in water at 25 °C and infinite dilution, of the sort that decides what wet etches, cleans and polishes dissolve and keep in solution. A complex here has one central atom, and is given in its lowest form found, with whatever number of bound waters that has. Ions and ligands are crossed to fill series, so many of these species would really precipitate, polymerise or react further, or form too slowly to be seen, and none of that is considered.", "series": ["Exchange of hydroxide, oxide or water for C₂H₄O₂, to give M(IV) with 1 × acetate, at a net charge of 0", "Exchange of hydroxide, oxide or water for L, with a charge of 0, to give Ru(IV) with 1 × L, at a net charge of 0", "Exchange of hydroxide, oxide or water for C₂H₄O₂, to give Ru(IV) with n × acetate, at a net charge of 0", "Exchange of hydroxide, oxide or water for C₂H₄O₂, to give Ru(IV) with 1 × acetate, at a net charge of q"], "method": {"solvent": "There are two models of the water, both inside a continuum. The fuller one gives each solute 12 explicit outer waters, beyond any that are bound to its centre. The other has no outer waters. The continuum has no hydrogen bonds, and hydrates small or highly charged ions too weakly, so without outer waters a reaction that neutralises charge is often too favourable by many powers of ten.", "structures": "The learned potential OrbMol-v2, with a cheap continuum and corrections from DFT, searched the number of bound waters, the donors, the protons' places, the shape and the conformation. The lowest forms were then relaxed in B3LYP-D4 by PySCF, in C-PCM water with SMD's radii, with def2-SVP on H to F, def2-TZVP on heavier atoms (less the main groups' f functions), and diffuse functions on N, chalcogens and halogens. They were ranked by their free energy in ωB97M-V, the main method, less 8 kJ/mol for each bound water, which is our estimate of its gain from outer waters. The lowest was given outer waters, as were any close second and any likely form with one or two more bound waters, which may last only among outer ones. The lowest of those was then taken, by that method and the potential's vibrations, or by DFT's own where those were in doubt. It's used in every method. The model with no outer waters uses the form from which that cluster was begun, which needn't be its own lowest. Except under its clusters, a species is described below as it is with no outer waters.", "outer_waters": "The learned potential searched about 250 arrangements of the outer waters on that form, and B3LYP-D4 relaxed the whole of the likeliest cluster in which the solute keeps its protons and ligands. Its vibrations are from one-sided differences of DFT's forces, less the potential's estimate of their anharmonic error. A solute X has the chemical potential of X(H₂O)₁₂, less that of (H₂O)₁₂ at a twelfth of the liquid's concentration. One minimum so stands for the liquid's many arrangements. Bound waters may come off as it relaxes, which leaves more than 12 outer ones, and those further ones are subtracted at water's own chemical potential. The solute's conformation isn't searched again among the waters, so it may keep an inner hydrogen bond that they would really open. A free ligand, or an ion with only water's ligands, usually has the mean of two or three independent searches. Any CCSD(T) value with outer waters is ωB97M-V's, plus what CCSD(T) changes in the reaction without them, in which each proton is for this counted as H₃O⁺ less H₂O. There is none if a species has another form among the waters.", "free_energies": "All methods share the terms for nuclear motion: a rigid rotor with B3LYP-D4's unscaled harmonic vibrations, from differences of its forces, with Grimme's free-rotor entropy for modes under about 100 cm⁻¹. Small imaginary wavenumbers, which waters' nearly free turns often give, count as real. The terms include the spin's multiplicity and the symmetry number, which for a complex and its clusters is that of its donors on the nearest ideal polyhedron, halved if it's chiral and its ligand isn't. A linear complex has the whole molecule's, if that is larger. Other forms, conformers and orbital degeneracy aren't counted. Solutes are at 1 mol/L, and water is the pure liquid.", "energies": "Final energies are single points by PySCF, in the def2-TZVPD basis with density fitting, in SMD's continuum of water at 25 °C, with SMD18's radii for Br and I and at least 2 Å for each metal. Elements past Kr have def2's scalar-relativistic core potentials, and there is no other relativity, no spin–orbit coupling and no counterpoise correction. The second continuum is C-PCM, with 1.2 times the van der Waals radii (1.32 Å for H, and at least 2.4 Å for metals) and no surface tensions. The values in a vacuum are on the same structures. There most ions with two or more negative charges don't bind their last electrons, which only the basis holds in. Open shells are unrestricted. Several fillings of the centre's open shell were tried where its levels lie close.", "water": "With outer waters, a water molecule's chemical potential is the step from (H₂O)₁₂ to (H₂O)₁₃, by the means of about 16 searches of each. Without them, it's that of one molecule in the continuum, at 55.34 mol/L.", "properties": "Charges, spins and Wiberg's bond orders are of ωB97M-V's orbitals in SMD, in intrinsic atomic orbitals that are built on the free atoms' Hartree–Fock orbitals. The frontier levels are that calculation's too, where the lowest empty one is often a diffuse state, and the dipole is about the centre of mass.", "tests": "Of 464 species that were searched again with twice the starts, 13 came out over 14 kJ/mol lower with outer waters, which is 2.5 powers of ten in a constant, and 13 as much higher. The largest fall was 25 kJ/mol. Of 925 searches of outer waters on ions that had several, 1 ended over 25 kJ/mol above their middle one, or the lower of two. Such a stray is left out, but wouldn't be noticed in a complex with a ligand, which nearly always has only one. In 189 reactions with no outer waters, ωB97M-V/def2-QZVPPD was 2.9 kJ/mol from the main method on average (4.2% of their free energies' mean size). In 189 reactions with no outer waters, ωB97M-V by Psi4 was 0.9 kJ/mol from the main method on average (1.3% of their free energies' mean size).", "runs": "The runs below include those on rival forms, whose warnings needn't apply to the forms that are used."}, "results": [{"model": "with 12 outer waters", "equation": "[Ru(OH)₄(H₂O)₂] + C₂H₄O₂ ⇌ [Ru(C₂H₃O₂)(OH)₃(H₂O)₂] + H₂O", "known_error": "We found too few measured constants of this sort to check it. As a rough guide, this is the check of our binding constants. Against 553 binding constants that were measured, or follow from measured constants, ωB97M-V's values with 12 outer waters were 2.5 powers of ten off on average (50% of their mean size), with a mean error of +1.8.", "scatter": "Independent searches of one solute's outer waters scatter by about 6 kJ/mol, which here is a standard deviation of about 1.4 in the value.", "log₁₀ K of exchange": {"ωB97M-V": 2.5, "PBE0-D3(BJ)": 2.1, "r²SCAN-D4": 2.3}, "agreement": "The 3 methods agree in sign, and span 0.4, or 16% of ωB97M-V's value. They share the structures and the model of the water, whose errors aren't in that spread."}, {"model": "with no outer waters", "equation": "[Ru(OH)₄(H₂O)₂] + C₂H₄O₂ ⇌ [Ru(C₂H₃O₂)(OH)₃(H₂O)₂] + H₂O", "known_error": "We found too few measured constants of this sort to check it. As a rough guide, this is the check of our binding constants. Against 553 binding constants that were measured, or follow from measured constants, ωB97M-V's values with no outer waters were 9.3 powers of ten off on average (185% of their mean size), with a mean error of +9.3.", "log₁₀ K of exchange": {"ωB97M-V": 4.5, "PBE0-D3(BJ)": 5.1, "r²SCAN-D4": 5.3, "LC-ωPBE-D3(BJ)": 4.8}, "agreement": "The 4 methods agree in sign, and span 0.8, or 18% of ωB97M-V's value. They share the structures and the model of the water, whose errors aren't in that spread.", "in_another_continuum": {"ωB97M-V in C-PCM": 5.9}}], "free_energy's_parts_kJ_per_mol": {"ωB97M-V energy in a vacuum": -86.9, "ωB97M-V SMD solvation": 44.4, "B3LYP-D4 nuclear motion, with spin and symmetry": 16.9, "total with no outer waters": -25.5, "ωB97M-V change to the model with outer waters": 11.5, "total with 12 outer waters": -14.0}, "species": [{"species": "[Ru(OH)₄(H₂O)₂]", "spin": "triplet", "spins_tried": ["triplet", "singlet"], "ωB97M-V_⟨S²⟩": 2.009, "coordination_number": 6, "shape": "octahedral", "opposite_each_other": ["H₂O and OH", "H₂O and OH", "OH and OH"], "bonds_to_the_centre": [{"donor": "OH", "B3LYP-D4_lengths_Å": [1.929, 1.934, 1.95, 1.952], "ωB97M-V_bond_orders": [0.72, 0.7, 0.64, 0.62]}, {"donor": "H₂O", "B3LYP-D4_lengths_Å": [2.162, 2.179], "ωB97M-V_bond_orders": [0.24, 0.23]}], "ωB97M-V_charges_e": {"Ru": 1.66, "OH, on average": -0.5, "H₂O, on average": 0.17}, "ωB97M-V_spin_on_the_centre": 1.62, "most_positive_proton": {"on": "O", "ωB97M-V_charge_e": 0.441, "B3LYP-D4_bond_length_Å": 0.972}, "ωB97M-V_levels_eV": {"highest filled": -9.593, "lowest empty": -0.676}, "ωB97M-V_dipole_D": 7.55, "ωB97M-V_SMD_solvation_energy_kJ_per_mol": -168.4, "B3LYP-D4_zero_point_energy_kJ_per_mol": 272.6, "symmetry_number": 2, "searched": {"relaxations by the learned potential": 660, "constitutions ranked by DFT": 35, "forms that DFT began to relax": 18}, "other_forms": [{"form": "[Ru(OH)₄(H₂O)]", "spin": "singlet", "shape": "trigonal bipyramidal", "donors": {"OH": 4, "H₂O": 1}, "free_energy_above_it_with_no_outer_waters_kJ_per_mol": {"ωB97M-V": -3.7, "PBE0-D3(BJ)": -0.7, "r²SCAN-D4": 13.5, "LC-ωPBE-D3(BJ)": 5.0}}, {"form": "[Ru(OH)₄(H₂O)₂]", "spin": "singlet", "shape": "octahedral", "donors": {"OH": 4, "H₂O": 2}, "free_energy_above_it_with_no_outer_waters_kJ_per_mol": {"ωB97M-V": 23.1, "PBE0-D3(BJ)": 33.4, "r²SCAN-D4": 35.5, "LC-ωPBE-D3(BJ)": 38.4}}], "forms_compared_with_outer_waters": {"about": "Each is from its own search, and as DFT left it. Their free energies are by ωB97M-V and the learned potential's vibrations, and are unsure by about 10 kJ/mol. ", "forms": [{"form": "[Ru(OH)₄(H₂O)₂]", "spin": "triplet", "shape": "octahedral", "donors": {"OH": 4, "H₂O": 2}, "free_energy_kJ_per_mol": 0}, {"form": "[Ru(OH)₄(H₂O)]", "spin": "singlet", "shape": "trigonal bipyramidal", "donors": {"OH": 4, "H₂O": 1}, "free_energy_kJ_per_mol": 35}]}, "its_clusters_with_outer_waters": [{"hydrogen_bonds_given_to_the_outer_waters": 7, "hydrogen_bonds_taken_from_them": 6, "ωB97M-V_charge_on_them_e": -0.02, "B3LYP-D4_bonds_to_the_centre_Å": {"OH": [1.943, 1.949, 1.969, 1.976], "H₂O": [2.1, 2.101]}, "ωB97M-V_chemical_potential_less_that_with_no_outer_waters_kJ_per_mol": -36.6}, {"hydrogen_bonds_given_to_the_outer_waters": 7, "hydrogen_bonds_taken_from_them": 7, "ωB97M-V_charge_on_them_e": -0.07, "B3LYP-D4_bonds_to_the_centre_Å": {"OH": [1.931, 1.963, 1.969, 1.979], "H₂O": [2.084, 2.101]}, "ωB97M-V_chemical_potential_less_that_with_no_outer_waters_kJ_per_mol": -42.4}]}, {"species": "C₂H₄O₂", "spin": "singlet", "the_ligands'_movable_protons_are_on": {"carboxyl O": 1}, "most_positive_proton": {"on": "O", "ωB97M-V_charge_e": 0.427, "B3LYP-D4_bond_length_Å": 0.976}, "ωB97M-V_most_negative_donor's_charge_e": -0.61, "ωB97M-V_levels_eV": {"highest filled": -10.77, "lowest empty": 0.988}, "ωB97M-V_dipole_D": 2.73, "ωB97M-V_SMD_solvation_energy_kJ_per_mol": -27.4, "B3LYP-D4_zero_point_energy_kJ_per_mol": 159.4, "symmetry_number": 1, "searched": {"relaxations by the learned potential": 132, "constitutions ranked by DFT": 1, "forms that DFT began to relax": 3}, "its_clusters_with_outer_waters": [{"hydrogen_bonds_given_to_the_outer_waters": 1, "hydrogen_bonds_taken_from_them": 2, "ωB97M-V_charge_on_them_e": 0.03, "ωB97M-V_chemical_potential_less_that_with_no_outer_waters_kJ_per_mol": 9.3}, {"hydrogen_bonds_given_to_the_outer_waters": 1, "hydrogen_bonds_taken_from_them": 3, "ωB97M-V_charge_on_them_e": -0.03, "ωB97M-V_chemical_potential_less_that_with_no_outer_waters_kJ_per_mol": 13.1}, {"hydrogen_bonds_given_to_the_outer_waters": 1, "hydrogen_bonds_taken_from_them": 2, "ωB97M-V_charge_on_them_e": 0.03, "ωB97M-V_chemical_potential_less_that_with_no_outer_waters_kJ_per_mol": 9.5}]}, {"species": "[Ru(C₂H₃O₂)(OH)₃(H₂O)₂]", "spin": "triplet", "spins_tried": ["triplet", "singlet"], "ωB97M-V_⟨S²⟩": 2.009, "coordination_number": 6, "shape": "octahedral", "opposite_each_other": ["H₂O and OH", "H₂O and OH", "OH and carboxyl O of C₂H₃O₂"], "bonds_to_the_centre": [{"donor": "carboxyl O of C₂H₃O₂", "B3LYP-D4_lengths_Å": [2.073], "ωB97M-V_bond_orders": [0.35]}, {"donor": "OH", "B3LYP-D4_lengths_Å": [1.896, 1.917, 1.937], "ωB97M-V_bond_orders": [0.79, 0.77, 0.69]}, {"donor": "H₂O", "B3LYP-D4_lengths_Å": [2.114, 2.157], "ωB97M-V_bond_orders": [0.29, 0.25]}], "ωB97M-V_charges_e": {"Ru": 1.65, "C₂H₃O₂": -0.6, "H₂O, on average": 0.14, "OH, on average": -0.44}, "ωB97M-V_spin_on_the_centre": 1.6, "most_positive_proton": {"on": "O", "ωB97M-V_charge_e": 0.444, "B3LYP-D4_bond_length_Å": 0.973}, "ωB97M-V_levels_eV": {"highest filled": -9.7, "lowest empty": -1.152}, "ωB97M-V_dipole_D": 6.75, "ωB97M-V_SMD_solvation_energy_kJ_per_mol": -120.6, "B3LYP-D4_zero_point_energy_kJ_per_mol": 371.9, "symmetry_number": 1, "searched": {"relaxations by the learned potential": 352, "constitutions ranked by DFT": 35, "forms that DFT began to relax": 18}, "other_forms": [{"form": "[Ru(C₂H₃O₂)(OH)₃(H₂O)]", "spin": "singlet", "shape": "trigonal bipyramidal", "donors": {"carboxyl O of C₂H₃O₂": 1, "H₂O": 1, "OH": 3}, "free_energy_above_it_with_no_outer_waters_kJ_per_mol": {"ωB97M-V": -12.1, "PBE0-D3(BJ)": -8.7, "r²SCAN-D4": 5.6, "LC-ωPBE-D3(BJ)": -3.6}}, {"form": "[Ru(C₂H₃O₂)(OH)₃(H₂O)₂]", "spin": "singlet", "shape": "octahedral", "donors": {"carboxyl O of C₂H₃O₂": 1, "H₂O": 2, "OH": 3}, "free_energy_above_it_with_no_outer_waters_kJ_per_mol": {"ωB97M-V": 11.5, "PBE0-D3(BJ)": 21.8, "r²SCAN-D4": 21.5, "LC-ωPBE-D3(BJ)": 27.2}}], "B3LYP-D4_harmonic_wavenumbers_cm⁻¹": "44 48 74 102 108 132 154 171 187 195 207 230 234 255 275 286 296 354 381 386 481 543 562 565 600 620 632 687 726 740 876 923 940 959 1022 1045 1047 1336 1404 1411 1424 1535 1578 1609 2963 3048 3129 3168 3715 3728 3740 3744 3771 3792", "B3LYP-D4_atoms_Å": "Ru 0.000 0.000 0.000; O 2.607 0.098 -2.016; C 2.799 -0.600 -0.997; C 4.112 -1.310 -0.781; O 1.920 -0.780 -0.067; H 3.933 -2.397 -0.764; H 4.525 -1.032 0.200; H 4.828 -1.066 -1.574; O 0.946 1.639 1.035; O -0.673 -1.386 -1.104; O 0.280 1.150 -1.752; O -0.267 -0.970 1.631; O -1.680 0.926 0.267; H 0.423 1.982 1.781; H 1.820 1.410 1.400; H -0.752 -2.222 -0.612; H -0.373 0.993 -2.454; H 1.182 0.827 -2.072; H 0.592 -1.273 1.975; H -2.102 0.619 1.087", "forms_compared_with_outer_waters": {"about": "Each is from its own search, and as DFT left it. Their free energies are by ωB97M-V and the learned potential's vibrations, and are unsure by about 10 kJ/mol. ", "forms": [{"form": "[Ru(C₂H₃O₂)(OH)₃(H₂O)₂]", "spin": "triplet", "shape": "octahedral", "donors": {"carboxyl O of C₂H₃O₂": 1, "H₂O": 2, "OH": 3}, "free_energy_kJ_per_mol": 0}, {"form": "[Ru(C₂H₃O₂)(OH)₃(H₂O)]", "spin": "singlet", "shape": "trigonal bipyramidal", "donors": {"carboxyl O of C₂H₃O₂": 1, "H₂O": 1, "OH": 3}, "free_energy_kJ_per_mol": 24}]}, "its_clusters_with_outer_waters": [{"hydrogen_bonds_given_to_the_outer_waters": 5, "hydrogen_bonds_taken_from_them": 6, "ωB97M-V_charge_on_them_e": -0.01, "B3LYP-D4_bonds_to_the_centre_Å": {"carboxyl O of C₂H₃O₂": [2.065], "OH": [1.883, 1.946, 1.959], "H₂O": [2.105, 2.106]}, "ωB97M-V_chemical_potential_less_that_with_no_outer_waters_kJ_per_mol": -26.4}], "the_first_cluster's_B3LYP-D4_atoms_Å": "Ru 0.000 0.000 0.000; O 2.542 -0.455 -2.007; C 2.859 -0.538 -0.808; C 4.270 -0.862 -0.388; O 2.027 -0.355 0.175; H 4.264 -1.714 0.307; H 4.689 0.000 0.154; H 4.896 -1.087 -1.260; O 0.479 1.962 0.592; O -0.232 -1.738 -0.687; O 0.231 0.757 -1.951; O -0.297 -0.528 1.849; O -1.905 0.443 -0.111; H 0.755 2.072 1.561; H -0.263 2.591 0.407; H -1.151 -2.109 -0.553; H -0.558 0.518 -2.506; H 1.052 0.299 -2.279; H 0.456 -1.017 2.244; H -2.370 0.174 0.699; O -3.693 -0.340 4.005; H -2.881 0.227 4.008; H -3.799 -0.637 4.922; O -1.388 1.144 3.697; H -1.043 0.569 2.968; H -1.795 1.932 3.263; O -1.884 3.132 0.003; H -2.086 2.183 -0.195; H -2.099 3.641 -0.793; O 1.525 -3.485 0.514; H 0.889 -2.887 0.051; H 1.129 -4.367 0.455; O -2.546 3.417 2.645; H -3.509 3.384 2.752; H -2.397 3.405 1.671; O -2.356 -2.158 2.390; H -1.608 -1.541 2.161; H -2.956 -1.604 2.942; O 2.888 -0.002 2.800; H 2.693 -0.069 1.839; H 2.472 -0.822 3.142; O -2.665 -2.801 -0.230; H -3.354 -2.260 -0.646; H -2.714 -2.585 0.736; O -0.774 -3.564 4.153; H -0.995 -3.279 5.052; H -1.423 -3.098 3.568; O 1.237 2.161 3.091; H 0.418 1.867 3.542; H 1.840 1.373 3.109; O -2.264 0.221 -2.804; H -2.395 0.206 -1.827; H -2.424 -0.690 -3.095; O 1.512 -2.411 3.068; H 1.555 -2.861 2.190; H 0.747 -2.825 3.531"}], "run_times": ["a search by a learned potential (OrbMol-v2, with a cheap continuum), with single points by B3LYP-D4 in C-PCM water in PySCF, 4 runs (3 to 18 atoms): 18 to 158 s each on 8 vCPUs (AMD EPYC).", "relaxation of the likeliest forms by B3LYP-D4 in C-PCM water, in PySCF, 5 runs (15 to 20 atoms): 127 to 1,831 s each on 8 vCPUs (AMD EPYC, Intel Xeon).", "a search by a learned potential (OrbMol-v2, with a cheap continuum), with single points and forces by B3LYP-D4 in C-PCM water in PySCF, 5 runs (15 to 23 atoms): 123 to 837 s each on 8 vCPUs (AMD EPYC, Intel Xeon).", "relaxation of the likeliest forms by B3LYP-D4 in C-PCM water, in PySCF, 3 runs (3 to 12 atoms): 17 to 244 s each on 4 vCPUs (AMD EPYC, Intel Xeon).", "vibrations by B3LYP-D4 in C-PCM water, in PySCF, 3 runs (3 to 12 atoms): 5 to 330 s each on 4 vCPUs (AMD EPYC).", "def2-TZVPD single points in PySCF, in four functionals in SMD water, and in ωB97M-V also in C-PCM and a vacuum, 20 runs (3 to 20 atoms): 11 to 913 s each on 4 vCPUs (AMD EPYC, Intel Xeon).", "vibrations by B3LYP-D4 in C-PCM water, in PySCF, 5 runs (15 to 20 atoms): 199 to 602 s each on 16 vCPUs (AMD EPYC).", "a search of outer waters by a learned potential (OrbMol-v2, with a cheap continuum), 9 runs (44 to 56 atoms): 419 to 1,936 s each on 32 vCPUs (AMD EPYC, Intel Xeon).", "relaxation with outer waters by B3LYP-D4 in C-PCM water, in PySCF, 9 runs (44 to 56 atoms): 288 to 2,090 s each on 16 vCPUs (AMD EPYC, Intel Xeon).", "def2-TZVPD single points in PySCF, in three functionals in SMD water, 5 runs (48 to 53 atoms): 1,107 to 1,469 s each on 16 vCPUs (AMD EPYC, Intel Xeon).", "vibrations with outer waters by B3LYP-D4 in C-PCM water, in PySCF, 13 runs (44 to 56 atoms): 1,165 to 3,076 s each on 32 vCPUs (AMD EPYC, Intel Xeon).", "def2-TZVPD single points in PySCF, in three functionals in SMD water, 3 runs (44 atoms): 1,020 to 1,484 s each on 8 vCPUs (AMD EPYC, Intel Xeon).", "def2-TZVPD single points in PySCF, in three functionals in SMD water (56 atoms): 1,117 s on 32 vCPUs (AMD EPYC)."]}